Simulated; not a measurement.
{"formula": "Nb3SiS6", "space_group": "P6_322", "property": "relaxed structure and formation energy", "method": {"name": "r²SCAN", "program": "dft", "known_error": "On compounds other than oxides and halides in our tests, it missed measured formation enthalpies by 0.06 eV per atom and volumes by 1.6% on average. Its competing phases and elements may have used any of our builds. Put on one zero, their energies agreed within 0.13 meV per atom in nine of ten, but about one magnetic run in fifty ended in another state."}, "notes": ["A learned potential took the relaxation's first steps, and DFT finished it. No distortion of lower symmetry was looked for, except any that an order of spins or orbitals brings, so the crystal may be unstable against one.", "The hull is built from a list of measured and predicted phases of these elements, in the same method. Most of those were relaxed by a learned potential and then loosely by DFT, which in a few left the potential's cell as it was.", "In our tests the cohesive energies of 22 transition metals missed by 0.4 eV per atom on average, and a compound carries its elements' errors in proportion.", "The states at the Fermi level are averaged over about 0.1 eV.", "A label such as Nb1 counts that element's sites, in the structure's order.", "The formation energy is relative to bcc Nb, diamond Si and orthorhombic S₈."], "values": {"formation_energy_eV_per_atom": -1.085, "energy_above_hull_meV_per_atom": 92, "cohesive_energy_eV_per_atom": 5.25, "band_gap_eV": 0.0, "states_at_fermi_level_per_eV_per_atom": 0.27, "unenhanced_sommerfeld_coefficient_mJ_per_K2_per_mol_of_atoms": 0.64, "density_g_per_cm3": 4.55, "volume_Å3_per_atom": 18.21, "magnetic_order": "none", "dimensions_of_bonding": 3, "is_polar": false, "nearest_neighbours_Å": {"Si–S": 2.45, "Nb–S": 2.47}, "neighbours": {"Nb1": "6 S at 2.50 Å and 6 Nb at 3.34 Å [NbS₆ trigonal prism]", "Nb2": "6 S (3 at 2.47 and 3 at 2.50 Å), 1 Si at 3.21 Å and 6 Nb at 3.34 Å [NbS₆ trigonal prism]", "Si": "6 S at 2.45 Å [SiS₆ octahedron, angles 84 to 97°]", "S": "1 Si at 2.45 Å and 3 Nb (1 at 2.47 and 2 at 2.50 Å)"}, "lowest_mixture_of_other_formulas": [{"formula": "Nb2S3", "space_group": "P6_322", "share_of_atoms": 0.75, "formation_energy_eV_per_atom": -1.341, "structure_is_from": "our own calculations"}, {"formula": "SiS2", "space_group": "Ibam", "share_of_atoms": 0.225, "formation_energy_eV_per_atom": -0.759, "structure_is_from": "the Materials Project"}, {"formula": "Si", "share_of_atoms": 0.025}], "energy_above_that_mixture_meV_per_atom": 92}, "structure": {"cell": {"a": 5.784, "c": 12.568}, "sites": [["Nb", "2a", 0, 0, 0], ["Nb", "4f", "1/3", "2/3", 0.5054], ["Si", "2c", "1/3", "2/3", 0.25], ["S", "12i", 0.0088, 0.339, 0.3747]], "relaxed_in": "r²SCAN", "before_relaxation": {"source": "a guess, made by putting other elements into another crystal's structure, and relaxing or resizing it with learned potentials", "space_group": "P6_322", "cell": {"a": 5.762, "c": 12.553}, "sites": [["Nb", "2a", 0, 0, 0], ["Nb", "4f", "1/3", "2/3", 0.5056], ["Si", "2c", "1/3", "2/3", 0.25], ["S", "12i", 0.0104, 0.3405, 0.3739]]}}, "notes_on_the_results": {"notes": ["Through its 6 S, Nb1 shares edges with 6 Nb, and corners with 6 Si. Through its 6 S, Nb2 shares a face with 1 Si, edges with 6 Nb, and corners with 3 Si. Through its 6 S, Si shares faces with 2 Nb, and corners with 12 Nb.", "Another structure of this formula, one built by analogy with a form of SnNb₃S₆, in space group P6_3/mcm, lies 5 meV per atom above the crystal, which counts as a tie, and has nearly the same volume.", "The relaxed crystal is itself among the listed phases, one built by analogy with a form of SnNb₃S₆.", "No lower state came from starting with parallel spins.", "Its electrons could fill whole bands, but these overlap the next by at least 1.57 eV."]}, "run_times": {"relaxation_and_ground_state": ["The learned potential PET-MAD, first guess at the structure, which DFT may not use (20 atoms): 12 s on 4 vCPUs (AMD EPYC).", "r²SCAN single point, 4 runs (20 atoms): from 13 s (108 k-points, light settings) to 23 s (108 k-points, spin-polarised, light settings) on 4 vCPUs (AMD EPYC), summing to 76 s.", "r²SCAN single point (20 atoms, 324 k-points): 10 s on 16 vCPUs (AMD EPYC).", "r²SCAN relaxation (20 atoms, 147 k-points, 6 steps): 12 s on 16 vCPUs (AMD EPYC).", "r²SCAN single point with band energies (20 atoms, 196 k-points, bands at 76 k-points): 18 s on 16 vCPUs (AMD EPYC).", "Together these used 17 vCPU-minutes."]}}